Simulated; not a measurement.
{"formula": "Y2PtAuAl4", "space_group": "Amm2", "property": "optical response and colour of a metal", "method": {"name": "r²SCAN", "program": "dft", "known_error": "In our tests on 21 metals, its reflectance near 633 nm missed the measured one by 4 percentage points in the median, but by 19 to 28 in copper, TiN and AuAl₂, and in an earlier test by 38 in VN."}, "notes": ["The spectrum is that of independent particles, without local fields or spin–orbit coupling. The free electrons' damping isn't calculated, but taken as 0.1 eV. The transitions between bands are smeared by 0.1 eV, and their lifetimes, which would smooth peaks and dips, are left out.", "A reflectance is a flat surface's at normal incidence, and the colour is that of its mirror reflection in daylight. They and ε are means over polarisations. The film is free-standing and has that mean ε, and the sunlight is AM1.5G. The sphere is far smaller than the wavelength, and a value for a range is a mean over photon energy.", "The lowest plasmon is taken as the first energy at which ε₁ rises through zero with an ε₂ under 2, or under 5 if that zero is sharp. The strongest peak of energy loss can lie far higher. Over 8 eV ε₁ often grazes zero, so the plasmon can be many eV wide, and another zero could have counted. Its energy hasn't been tested against measurement."], "structure": {"cell": {"a": 6.857, "b": 4.329, "c": 10.29}, "sites": [["Y", "2a", 0, 0, 0], ["Y", "2b", 0.5, 0, 0.1487], ["Pt", "2a", 0, 0, 0.2826], ["Au", "2b", 0.5, 0, 0.8643], ["Al", "4c", 0.1925, 0, 0.7131], ["Al", "4c", 0.2992, 0, 0.4338]], "relaxed_in": "r²SCAN", "starting_structure": "a calculated one from the Open Quantum Materials Database"}, "values": {"unscreened_plasma_energy_of_free_electrons_eV": 3.51, "least_unscreened_plasma_energy_over_polarisations_eV": 2.42, "polarisation_of_plasmon_and_onset": "along b", "lowest_plasmon_eV": 15.08, "interband_onset_eV": null, "reflectance_percent": {"450 nm": 54, "550 nm": 55, "633 nm": 56, "650 nm": 56}, "permittivity_at_633_nm": {"ε1": 2.8, "ε2": 26}, "interband_ε2": {"0.5 eV": 21, "0.75 eV": 17, "1 eV": 18, "1.25 eV": 24, "1.5 eV": 27, "2 eV": 25, "3 eV": 13, "5 eV": 8.9}, "colour_CIELAB": {"L*": 79, "a*": 1, "b*": 1, "C*": 1}, "sunlight_absorbed_by_an_opaque_piece_percent": 46, "daylight_through_a_10_nm_film_percent": 20, "width_of_hyperbolic_range_eV": 0.0, "absorption_of_a_small_sphere_in_water_um2_per_um3": {"400 to 700 nm": 14, "700 to 1350 nm": 4.2}, "mean_interband_ε2_from_800_to_2500_nm": 21}, "ground_state": {"method": "r²SCAN", "program": "dft", "energy_above_hull_meV_per_atom": 9, "magnetic_order": "none"}, "notes_on_the_results": {"notes": ["The free electrons' plasma energy is 3.51 eV (2.4 along a, 4.2 along b and 3.6 along c). The plasmon is given for light polarised along b, where the crystal conducts best. That polarisation's ε₁ first rises through zero at 1.01 eV, but with an ε₂ of 18 that is too damped to count as a plasmon. The lowest zero that is sharp, or has little loss, is the plasmon at 15.08 eV.", "Up to 8 eV, the mean ε₂ of the transitions between bands has a local peak of 28 at 1.7 eV. For light polarised along b, the ε₂ of the transitions between bands is already over 1 at 0.3 eV, the lowest energy that is looked at, so no onset is given. A clear window, in which it stays under 1 just above the plasmon, is looked for only where the plasmon lies under 5 eV.", "At 633 nm, depending on the polarisation, it reflects 58% along a, 51% along b and 58% along c, a contrast of 7 points.", "The absorption of a small sphere of it in water has no strong, clear peak between 0.5 and 5 eV, but rises to 60 μm² per μm³ by 5 eV. The sphere's plasmon needs ε₁ near −3.5 and a small ε₂.", "From 2.78 eV to 4.58 eV, ε₁ is negative for one polarisation and positive for another, and that is the widest of several such stretches. But to count as hyperbolic it has to be larger in size than ε₂ in both, and no such range is 0.05 eV wide. Within that stretch it comes nearest at 3.52 eV, where ε is −3.8 + 12i along a, 3.5 + 10i along b and −2.6 + 9.0i along c."]}, "run_times": {"this_property": ["r²SCAN single point with independent-particle optics (8 atoms, 480 k-points, 60 empty bands, k·p interpolation between the k-points): 30 min on 4 vCPUs (AMD EPYC)."]}}